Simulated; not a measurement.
{"series": "The ions of Ti(NH2)2X, in the gas", "what_changes": "the ligand X", "about": "These values are gathered from the members' own records, and the series may have further members that aren't given here. A pair of members is compared in the methods that have both. The methods disagree on it if two put it in opposite orders, each by more than any stated margin, and it's otherwise too close to tell if one is within that margin. Signs are counted likewise. A percentage is null where the mean size is within the margin. Agreement between methods doesn't show that they're right.", "quantities": [{"quantity": "the vertical ionisation energy, in eV", "methods_and_checks": ["Single points in PySCF, in a triple-zeta basis with diffuse functions (quadruple zeta for CCSD(T)), on ωB97X-D3(BJ) structures, with a shared spin–orbit shift and, unless the value is vertical, zero-point energy. A member may never have been made. The check that follows covers only the members that are marked as within it. On 24 measured vertical ionisation energies of transition metals' compounds (d⁰ and d¹⁰ halides and oxides, metallocenes and two carbonyls), ωB97M-V is off by a mean of 0.22 eV (2.3%), which passes the limit of 5% that was set beforehand, as do its trends."], "members": [{"member": "TiCp(NH2)2 (X = Cp)", "ωB97M-V": 6.46, "PBE0-D3(BJ)": 6.33, "r²SCAN-D4": 6.12, "B2GP-PLYP-D3(BJ)": 6.07, "CCSD(T)": 6.2}, {"member": "TiCl(NH2)2 (X = Cl)", "note": "CCSD(T) is unsure, since its triples move it by 0.63 eV for this value.", "ωB97M-V": 7.58, "PBE0-D3(BJ)": 7.43, "r²SCAN-D4": 7.14, "B2GP-PLYP-D3(BJ)": 7.19, "CCSD(T)": 7.3}, {"member": "Ti(NH2)3 (X = NH2, amido)", "ωB97M-V": 6.68, "PBE0-D3(BJ)": 6.55, "r²SCAN-D4": 6.3, "B2GP-PLYP-D3(BJ)": 6.35, "CCSD(T)": 6.48}, {"member": "Ti(NH2)2(NMe2) (X = NMe2, dimethylamido)", "ωB97M-V": 6.34, "PBE0-D3(BJ)": 6.19, "r²SCAN-D4": 5.95, "B2GP-PLYP-D3(BJ)": 5.93, "CCSD(T)": 6.08}], "agreement": {"margin": 0.05, "all methods": {"on_each_member's_sign": {"agree": 4, "disagree": 0}, "on_each_pair's_order": {"agree": 6, "disagree": 0}}, "PBE0-D3(BJ) against ωB97M-V": {"on_each_member's_sign": {"agree": 4, "disagree": 0}, "on_each_pair's_order": {"agree": 6, "disagree": 0}, "mean_difference": -0.14, "mean_absolute_difference_as_percent_of_the_mean_size": 2.1, "mean_absolute_difference_in_changes_between_members_as_percent_of_their_mean_size": 2.0}, "r²SCAN-D4 against ωB97M-V": {"on_each_member's_sign": {"agree": 4, "disagree": 0}, "on_each_pair's_order": {"agree": 6, "disagree": 0}, "mean_difference": -0.387, "mean_absolute_difference_as_percent_of_the_mean_size": 5.7, "mean_absolute_difference_in_changes_between_members_as_percent_of_their_mean_size": 7.9}, "B2GP-PLYP-D3(BJ) against ωB97M-V": {"on_each_member's_sign": {"agree": 4, "disagree": 0}, "on_each_pair's_order": {"agree": 6, "disagree": 0}, "mean_difference": -0.38, "mean_absolute_difference_as_percent_of_the_mean_size": 5.6, "mean_absolute_difference_in_changes_between_members_as_percent_of_their_mean_size": 6.1}, "CCSD(T) against ωB97M-V": {"on_each_member's_sign": {"agree": 4, "disagree": 0}, "on_each_pair's_order": {"agree": 6, "disagree": 0}, "mean_difference": -0.25, "mean_absolute_difference_as_percent_of_the_mean_size": 3.7, "mean_absolute_difference_in_changes_between_members_as_percent_of_their_mean_size": 6.1}}}, {"quantity": "the adiabatic ionisation energy, in eV", "methods_and_checks": ["Single points in PySCF, in a triple-zeta basis with diffuse functions (quadruple zeta for CCSD(T)), on ωB97X-D3(BJ) structures, with a shared spin–orbit shift and, unless the value is vertical, zero-point energy. A member may never have been made. Each ion has the lowest form that any start reached. Other isomers weren't searched for, and may lie lower. The check that follows covers only the members that are marked as within it. On 23 measured adiabatic ionisation energies of transition metals' compounds (small oxides, carbonyls, Cp compounds and three monofluorides), ωB97M-V is off by a mean of 0.22 eV (2.9%), which passes the limit of 5% that was set beforehand, as do its trends."], "members": [{"member": "TiCp(NH2)2 (X = Cp)", "ωB97M-V": 6.36, "PBE0-D3(BJ)": 6.23, "r²SCAN-D4": 6.07, "B2GP-PLYP-D3(BJ)": 6.04, "CCSD(T)": 6.14}, {"member": "TiCl(NH2)2 (X = Cl)", "ωB97M-V": 7.37, "PBE0-D3(BJ)": 7.23, "r²SCAN-D4": 7.0, "B2GP-PLYP-D3(BJ)": 7.08, "CCSD(T)": 7.17}, {"member": "Ti(NH2)3 (X = NH2, amido)", "ωB97M-V": 6.49, "PBE0-D3(BJ)": 6.37, "r²SCAN-D4": 6.19, "B2GP-PLYP-D3(BJ)": 6.26, "CCSD(T)": 6.39}, {"member": "Ti(NH2)2(NMe2) (X = NMe2, dimethylamido)", "ωB97M-V": 6.17, "PBE0-D3(BJ)": 6.04, "r²SCAN-D4": 5.87, "B2GP-PLYP-D3(BJ)": 5.86, "CCSD(T)": 6.01}], "agreement": {"margin": 0.05, "all methods": {"on_each_member's_sign": {"agree": 4, "disagree": 0}, "on_each_pair's_order": {"agree": 6, "disagree": 0}}, "PBE0-D3(BJ) against ωB97M-V": {"on_each_member's_sign": {"agree": 4, "disagree": 0}, "on_each_pair's_order": {"agree": 6, "disagree": 0}, "mean_difference": -0.13, "mean_absolute_difference_as_percent_of_the_mean_size": 2.0, "mean_absolute_difference_in_changes_between_members_as_percent_of_their_mean_size": 1.6}, "r²SCAN-D4 against ωB97M-V": {"on_each_member's_sign": {"agree": 4, "disagree": 0}, "on_each_pair's_order": {"agree": 6, "disagree": 0}, "mean_difference": -0.315, "mean_absolute_difference_as_percent_of_the_mean_size": 4.8, "mean_absolute_difference_in_changes_between_members_as_percent_of_their_mean_size": 6.4}, "B2GP-PLYP-D3(BJ) against ωB97M-V": {"on_each_member's_sign": {"agree": 4, "disagree": 0}, "on_each_pair's_order": {"agree": 6, "disagree": 0}, "mean_difference": -0.288, "mean_absolute_difference_as_percent_of_the_mean_size": 4.4, "mean_absolute_difference_in_changes_between_members_as_percent_of_their_mean_size": 7.8}, "CCSD(T) against ωB97M-V": {"on_each_member's_sign": {"agree": 4, "disagree": 0}, "on_each_pair's_order": {"agree": 6, "disagree": 0}, "mean_difference": -0.17, "mean_absolute_difference_as_percent_of_the_mean_size": 2.6, "mean_absolute_difference_in_changes_between_members_as_percent_of_their_mean_size": 10.7}}}, {"quantity": "the adiabatic electron affinity, in eV", "methods_and_checks": ["Single points in PySCF, in a triple-zeta basis with diffuse functions (quadruple zeta for CCSD(T)), on ωB97X-D3(BJ) structures, with a shared spin–orbit shift and, unless the value is vertical, zero-point energy. A member may never have been made. Each ion has the lowest form that any start reached. Other isomers weren't searched for, and may lie lower. The check that follows covers only the members that are marked as within it. On 36 measured adiabatic electron affinities of transition metals' compounds (mostly oxides and carbonyls, with only two halides), ωB97M-V is off by a mean of 0.20 eV (9.8%), which passes the limit of 12% that was set beforehand, as do its trends."], "members": [{"member": "TiCp(NH2)2 (X = Cp)", "ωB97M-V": 0.0, "PBE0-D3(BJ)": -0.03, "r²SCAN-D4": 0.0, "B2GP-PLYP-D3(BJ)": -0.11, "CCSD(T)": -0.09}, {"member": "TiCl(NH2)2 (X = Cl)", "note": "The singlet of TiCl(NH2)2⁻ lies too close to its triplet to be sure of its spin.", "ωB97M-V": 0.57, "PBE0-D3(BJ)": 0.52, "r²SCAN-D4": 0.41, "B2GP-PLYP-D3(BJ)": 0.48, "CCSD(T)": 0.48}, {"member": "Ti(NH2)3 (X = NH2, amido)", "note": "In ωB97M-V the anion lies above the neutral and a free electron, so it's at best metastable. The methods disagree on the spin of Ti(NH2)3⁻: the triplet is lower in PBE0-D3(BJ) and B2GP-PLYP-D3(BJ), by up to 0.10 eV. The relaxed Ti(NH2)3⁻ is taken as the singlet in every method. Ti(NH2)3⁻ holds its electron so weakly that more diffuse functions might bind it markedly more. Its own record has more doubts.", "ωB97M-V": -0.14, "PBE0-D3(BJ)": -0.21, "r²SCAN-D4": -0.15, "B2GP-PLYP-D3(BJ)": -0.22, "CCSD(T)": -0.06}, {"member": "Ti(NH2)2(NMe2) (X = NMe2, dimethylamido)", "note": "In ωB97M-V the anion lies above the neutral and a free electron, so it's at best metastable. The methods disagree on the spin of Ti(NH2)2(NMe2)⁻: the triplet is lower in PBE0-D3(BJ) and B2GP-PLYP-D3(BJ), by up to 0.10 eV. The relaxed Ti(NH2)2(NMe2)⁻ is taken as the singlet in every method. In ωB97M-V, Ti(NH2)2(NMe2)⁻ is a mixture of spins (⟨S²⟩ is 0.36, against 0.00 for a pure singlet), and no energy is corrected for that.", "ωB97M-V": -0.08, "PBE0-D3(BJ)": -0.17, "r²SCAN-D4": -0.11, "B2GP-PLYP-D3(BJ)": -0.2, "CCSD(T)": -0.05}], "agreement": {"margin": 0.05, "all methods": {"on_each_member's_sign": {"agree": 2, "disagree": 0, "too_close_to_tell": 2}, "on_each_pair's_order": {"agree": 3, "disagree": 0, "too_close_to_tell": 3}}, "PBE0-D3(BJ) against ωB97M-V": {"on_each_member's_sign": {"agree": 3, "disagree": 0, "too_close_to_tell": 1}, "on_each_pair's_order": {"agree": 5, "disagree": 0, "too_close_to_tell": 1}, "mean_difference": -0.06, "mean_absolute_difference_as_percent_of_the_mean_size": 30.4, "mean_absolute_difference_in_changes_between_members_as_percent_of_their_mean_size": 9.0}, "r²SCAN-D4 against ωB97M-V": {"on_each_member's_sign": {"agree": 3, "disagree": 0, "too_close_to_tell": 1}, "on_each_pair's_order": {"agree": 5, "disagree": 0, "too_close_to_tell": 1}, "mean_difference": -0.05, "mean_absolute_difference_as_percent_of_the_mean_size": 25.3, "mean_absolute_difference_in_changes_between_members_as_percent_of_their_mean_size": 22.6}, "B2GP-PLYP-D3(BJ) against ωB97M-V": {"on_each_member's_sign": {"agree": 3, "disagree": 0, "too_close_to_tell": 1}, "on_each_pair's_order": {"agree": 5, "disagree": 0, "too_close_to_tell": 1}, "mean_difference": -0.1, "mean_absolute_difference_as_percent_of_the_mean_size": 50.6, "mean_absolute_difference_in_changes_between_members_as_percent_of_their_mean_size": 6.3}, "CCSD(T) against ωB97M-V": {"on_each_member's_sign": {"agree": 2, "disagree": 0, "too_close_to_tell": 2}, "on_each_pair's_order": {"agree": 3, "disagree": 0, "too_close_to_tell": 3}, "mean_difference": -0.0175, "mean_absolute_difference_as_percent_of_the_mean_size": 36.7, "mean_absolute_difference_in_changes_between_members_as_percent_of_their_mean_size": 28.5}}}, {"quantity": "the peak of the total cross section for ionisation by electrons, in Å²", "methods_and_checks": ["The binary-encounter-Bethe (BEB) model, on PySCF's Hartree–Fock orbitals with its threshold moved to DFT's ionisation energy, or on G₀W₀'s levels from ωB97X-D3(BJ). Both have core potentials beyond Ne. On 1 measured peak cross section of a transition metal's compound, BEB on Hartree–Fock's levels is off by 0.30 Å² (2.0%), but that is too few to judge."], "members": [{"member": "TiCp(NH2)2 (X = Cp)", "BEB on Hartree–Fock's levels": 19.7, "BEB on G₀W₀'s levels": 22.5}, {"member": "TiCl(NH2)2 (X = Cl)", "BEB on Hartree–Fock's levels": 11.8, "BEB on G₀W₀'s levels": 13.3}, {"member": "Ti(NH2)3 (X = NH2, amido)", "BEB on Hartree–Fock's levels": 11.7, "BEB on G₀W₀'s levels": 13.3}, {"member": "Ti(NH2)2(NMe2) (X = NMe2, dimethylamido)", "BEB on Hartree–Fock's levels": 16.8, "BEB on G₀W₀'s levels": 19.1}], "agreement": {"BEB on G₀W₀'s levels against BEB on Hartree–Fock's levels": {"on_each_member's_sign": {"agree": 4, "disagree": 0}, "on_each_pair's_order": {"agree": 5, "disagree": 0, "too_close_to_tell": 1}, "mean_difference": 2.05, "mean_absolute_difference_as_percent_of_the_mean_size": 13.7, "mean_absolute_difference_in_changes_between_members_as_percent_of_their_mean_size": 15.9}}}, {"quantity": "the mean static electronic polarisability, in Å³", "methods_and_checks": ["ωB97M-V without its VV10 term, in PySCF, with all electrons in x2c-TZVPPall and diffuse functions. The polarisability is the electronic part alone, from the dipole in small static fields. The check that follows covers only the members that are marked as within it. On 16 measured polarisabilities (of hydrides, halides, three metallocenes and OsO4), ωB97M-V is off by a mean of 0.31 Å³ (3.6%), which passes the limit of 6% that was set beforehand, as do its trends."], "members": [{"member": "TiCp(NH2)2 (X = Cp)", "ωB97M-V": 15.6}, {"member": "TiCl(NH2)2 (X = Cl)", "ωB97M-V": 10.5}, {"member": "Ti(NH2)3 (X = NH2, amido)", "ωB97M-V": 10.2}, {"member": "Ti(NH2)2(NMe2) (X = NMe2, dimethylamido)", "ωB97M-V": 14.2}]}]}